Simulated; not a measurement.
{"formula": "CuPd3O8", "space_group": "C2/m", "property": "electric field gradients and quadrupole couplings", "method": {"name": "r²SCAN+rVV10", "program": "dft", "known_error": "In our tests on 74 crystals, none a known magnet or with a U, 83 quadrupole couplings lay typically 10% from the measured ones, but small ones can be far off, and in four salts with nearly degenerate d orbitals Fe's Mössbauer splittings were mostly 1.6 to 3 times too large."}, "notes": ["The gradients are for atoms at rest. Vzz is the tensor's principal value of largest size. A coupling is the size of eQVzz/h, for the isotope's tabulated quadrupole moment Q (Stone, IAEA, INDC(NDS)-0833, 2021). A site's number counts its element's sites in the structure's order.", "The gradients are those of the magnetic state, whose order, uneven filling of the orbitals or slight distortion can give a site a gradient or an asymmetry that the structure's symmetry forbids. Where it makes a site's atoms differ, the largest is given. An NQR line leaves out the hyperfine field of that order, which would split it.", "The remaining notes are on the crystal's structure and ground state.", "r²SCAN binds monovalent Cu in oxides too weakly against divalent Cu and the metal, by about 0.1 eV for each Cu atom in our test against measurement. So it makes Cu₂O unstable against CuO and Cu, though the real one is stable.", "Without a U, the gap in r²SCAN+rVV10 of a compound with moments on an open d shell can be several times too narrow.", "r²SCAN+rVV10 can choose the wrong magnetic order, or give one to a crystal that really has none."], "caution": "Some of these results are doubtful; see the notes after them.", "values": {"sites": {"Cu": {"Vzz_1e21_V_per_m2": -8.37, "asymmetry": 0.14, "Vzz_axis": "at 86° to its shortest bond (to O)", "isotope": "63Cu", "quadrupole_coupling_size_MHz": 44.5, "highest_NQR_line_MHz": 22.3}, "Pd1": {"Vzz_1e21_V_per_m2": null}, "Pd2": {"Vzz_1e21_V_per_m2": null}, "O1": {"Vzz_1e21_V_per_m2": -4.25, "asymmetry": 0.95, "isotope": "17O", "quadrupole_coupling_size_MHz": 2.63, "highest_NQR_line_MHz": 0.702}, "O2": {"Vzz_1e21_V_per_m2": -5.12, "asymmetry": 0.1, "isotope": "17O", "quadrupole_coupling_size_MHz": 3.17, "highest_NQR_line_MHz": 0.949}, "O3": {"Vzz_1e21_V_per_m2": -5.09, "asymmetry": 0.16, "isotope": "17O", "quadrupole_coupling_size_MHz": 3.15, "highest_NQR_line_MHz": 0.94}}}, "structure": {"cell": {"a": 9.162, "b": 5.986, "c": 5.499, "beta": 118.03}, "sites": [["Cu", "2a", 0, 0, 0], ["Pd", "2b", 0, 0.5, 0], ["Pd", "4f", 0.25, 0.25, 0.5], ["O", "4i", 0.2534, 0, 0.2646], ["O", "4i", 0.2568, 0, 0.7455], ["O", "8j", 0.0091, 0.2369, 0.2352]], "relaxed_in": "r²SCAN+rVV10", "starting_structure": "a calculated one from the Alexandria database"}, "ground_state": {"method": "r²SCAN+rVV10", "program": "dft", "energy_above_hull_meV_per_atom": 122, "magnetic_order": "antiferromagnetic"}, "notes_on_the_results": {"notes": ["In 10²¹ V/m², Vzz comes out as −3.79 (asymmetry 0.09) at Pd1 and −3.31 (asymmetry 0.61) at Pd2. That isn't given as a value, since it's what is left of large parts that cancel, on which our codes have disagreed.", "By Löwdin's projections, Cu's d orbitals hold 9.02 electrons, and dxy + dx²−y² − (dxz + dyz)/2 − dz² is −0.31, with z along the axis of Vzz. These counts move charge from anions to cations, so they compare only between sites with like neighbours, and to about 0.03 electron. A positive imbalance makes Vzz more positive, but uneven p orbitals, which aren't counted, often outweigh it.", "Where the asymmetry is near 1, Vzz's sign and axis say little.", "The remaining notes are on the crystal's structure and ground state.", "The crystal's relaxation began in space group R-3m with 12 atoms in the primitive cell, and didn't keep that symmetry.", "Against the structure on which the magnetic orders were first compared, the lowest one's relaxation shifts atoms by up to 0.12 Å."]}, "run_times": {"this_property": ["r²SCAN+rVV10 single point with electric field gradients (24 atoms, 384 k-points, spin-polarised): 1.8 min on 16 vCPUs (AMD EPYC).", "r²SCAN+rVV10 single point (24 atoms, 384 k-points, spin-polarised): 2.0 min on 16 vCPUs (AMD EPYC).", "Together these used 61 vCPU-minutes."]}}